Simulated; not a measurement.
{"formula": "IrPt6Zn", "space_group": "C2/m", "property": "plasma frequency and Fermi velocity", "method": {"name": "r²SCAN", "program": "The DFT code and BoltzTraP2 26.3.1", "known_error": "In our tests on 28 metals, its plasma frequencies missed the measured ones by 13% in the median and were mostly too high, most of all in the magnets Fe and FeSn, at 1.7 and 2.6 times the measured."}, "notes": ["BoltzTraP2 interpolated the bands from 3727 irreducible k-points. The sums over the Fermi surface are at 300 K, without spin–orbit coupling. The plasma frequency is Drude's, unscreened. All electrons are taken to have one mean free path λ, which isn't calculated. Correlations that make electrons heavier are left out.", "These are the figures of the magnetic order that is given, and can change much with that order."], "caution": "The crystal's structure or ground state is in some doubt; see the notes after the results.", "structure": {"cell": {"a": 8.754, "b": 3.918, "c": 7.8, "beta": 116.7}, "sites": [["Ir", "2a", 0, 0, 0], ["Pt", "4i", 0.2461, 0, 0.8717], ["Pt", "4i", 0.2496, 0, 0.3762], ["Pt", "4i", 0.499, 0, 0.7504], ["Zn", "2c", 0, 0, 0.5]], "relaxed_in": "r²SCAN", "starting_structure": "a calculated one from the Alexandria database"}, "values": {"plasma_frequency_eV": 3.72, "rms_fermi_velocity_1e5_m_per_s": 2.55, "resistivity_times_mean_free_path_1e-16_ohm_m2": 10.4, "lowest_plasma_frequency_eV": 3.59, "highest_plasma_frequency_eV": 3.85, "resistivity_times_mean_free_path_along_best_axis_1e-16_ohm_m2": 9.47, "resistivity_times_mean_free_path_along_worst_axis_1e-16_ohm_m2": 11.3, "spin_polarisation_of_current_percent": 5}, "ground_state": {"method": "r²SCAN", "program": "dft", "energy_above_hull_meV_per_atom": 87, "magnetic_order": "ferromagnetic", "kind_of_order_is_decided_in_this_method": false}, "notes_on_the_results": {"notes": ["The plasma frequency is 3.85 eV along b, 3.71 at 6° from c and 3.59 at 6° from the normal to the bc plane, with a root mean square of 3.72.", "The resistivity times λ is 9.47 × 10⁻¹⁶ Ω m² along b, 10.6 at 5° from c and 11.3 at 5° from the normal to the bc plane, with a harmonic mean of 10.4.", "The mean plasma frequency is 2.70 eV for the majority spin and 2.56 eV for the minority spin, which add in squares. In these sums the two spins have 0.65 and 0.57 states per eV and atom, with root-mean-square velocities of 2.53 and 2.57 × 10⁵ m/s. With one relaxation time, the current's spin polarisation is 5%, in favour of the majority spin.", "The remaining notes are on the crystal's structure and ground state.", "The magnetic order is undecided, since the lowest states are too close to rank with confidence. DFT often gives a metal weak moments that the real one lacks, so this one's may not be real.", "Spin–orbit coupling takes the ground state's largest spin moment from 0.31 to 0.12 μB."]}, "run_times": {"this_property": ["r²SCAN single point with band energies, 14 runs (8 atoms, 810 k-points, spin-polarised): from 23 s (bands at 163 k-points) to 48 s (bands at 518 k-points) on 16 vCPUs (AMD EPYC), summing to 8.3 min.", "BoltzTraP2, band interpolation and Boltzmann transport, 3 runs (8 atoms, 17 bands): from 6 s (163 irreducible k-points) to 14 s (1,363 irreducible k-points) on 4 vCPUs (Intel Xeon), summing to 29 s.", "BoltzTraP2, band interpolation and Boltzmann transport (8 atoms, 17 bands, 3,727 irreducible k-points): 41 s on 32 vCPUs (AMD EPYC).", "Together these used 2.6 vCPU-hours."]}}